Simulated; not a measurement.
{"material": "amorphous SiO₂/largely crystalline HfO₂ with an oxide layer of 50% Li and 50% Sr", "family": "dipole layers between amorphous silica and largely crystalline hafnia", "design": {"dopant": "Sr", "codopant": "Li", "share": 50}, "added_cations_1e14_per_cm2": {"Li": 3.63, "Sr": 3.63}, "method": "Learned potentials made this structure. NEP89 quenched the two films, and PET-MAD relaxed them, and then, with every mass set to 25 u, melted the middle of the stack at 5000 K, held it at 3200 K for 4.5 ps, cooled it to 1400 K in 9 ps and then to 100 K, and relaxed it. r²SCAN at 500 eV (PAW, Γ point, dipole correction) then relaxed it for up to 12 steps, towards 0.12 eV/Å. Atoms tagged 0 stayed where the potentials put them, and those tagged 2 moved as one body. The undoped stacks' and crystalline oxides' values were calculated beforehand in the DFT code, with the same PAW files. A threshold shift is the vacuum step of a blank, which is the same stack with a layer of HfO₂, less this stack's.", "check_against_measurements": "This method missed its check: for six elements, differences between mean shifts were 0.32 V off, where 0.25 was allowed and predicting no change gives 0.44. That supports a large change's direction, and not its size. The other quantities are unchecked. No measured shift was compared for Li. Measured with Sr alone, in other stacks: the most negative of five caps of unknown dose (Kirsch et al., Applied Physics Letters, 2008), whose shifts were 0.25 to 0.6 V in size (Sivasubramani et al., VLSI Symposium 2007).", "limits": "There is no silicon channel, gate metal or fixed charge, and the layer was put at the interface by hand. The potentials have no explicit long-range electrostatics. PET-MAD's energies favour large dipoles more than r²SCAN's do, so it probably exaggerates differences between layers. The slab's free faces can set its gap. The melt's height is fixed by an assumed volume for each oxide, which the added thickness mostly repeats.", "note": "This is one small glass. Its step scatters from glass to glass by 0.6 to 1.2 V, depending on the layer, so only the mean of many is a prediction. A state's shares are as the DFT code divides it among the atoms, and another division would give other shares.", "zero_of_the_shifts": "The blank only adds HfO₂ to HfO₂, which should shift nothing, yet its vacuum step lies 0.26 ± 0.05 V from that of the stack with no layer, for an unknown cause. So the zero of these shifts is unsure by about that much, and those from the blank were mostly more negative than the measured ones.", "threshold_shift_of_all_cells_V": {"mean": -0.884, "standard_error": 0.082, "cells": 128, "mean_from_the_stack_with_no_layer": -0.619}, "r2SCAN": {"vacuum_step_hafnia_less_silica_eV": 0.011, "slab_gap_eV": 4.041, "highest_filled_state_shares": {"O": 0.95, "Si": 0.0, "Hf": 0.03, "Li": 0.01, "Sr": 0.01}, "lowest_empty_state_shares": {"O": 0.69, "Si": 0.24, "Hf": 0.01, "Li": 0.04, "Sr": 0.02}, "threshold_shift_V": -1.407, "largest_force_left_eV_per_angstrom": 0.116, "dopants": {"Li": {"effective_coordination_number": 3.4, "oxygen_bond_angstrom": 2.015, "share_of_its_oxygens_on_Si": 0.53, "share_of_its_oxygens_on_Hf": 0.67}, "Sr": {"effective_coordination_number": 5.28, "oxygen_bond_angstrom": 2.505, "share_of_its_oxygens_on_Si": 0.53, "share_of_its_oxygens_on_Hf": 0.58}}, "Si_O_Si_bridges": 43, "oxygens_on_one_Si": 10, "O_O_bonds": 0}, "structure_from_the_learned_potentials": {"cell_angstrom": [10.5, 10.5, 28.0], "elements": "O O Si O Si O O O O O Si Si O O O O O O O Si O O Si O O O O O Si O O O O Si O Si O Si O O Si O O O Si O O O Si O Si Si Si Si Si O O O O O O O O O Si Si Si Si O Si O Si O O O Hf O O O O O O O Hf Hf O O O O O Hf Hf O O O O O O Hf Hf O O Hf O Hf O O Hf Hf O Hf Hf O O Hf O Hf O O Hf O O O O O O Hf O Hf O O Hf O O O Hf O Hf Hf O O Hf Hf O O Li Li O Li O Li Sr O O Sr Sr O Sr", "tags": "11101100100001111100010011001010101110101001101101000000001100000111111121221212111222211121221111211111122112211222122221212222112211121122211211111111111111", "positions_angstrom": [[1.207, 3.256, 11.494], [10.247, 4.733, 9.423], [1.948, 0.514, 9.378], [2.556, 7.418, 8.575], [4.545, 2.128, 14.092], [7.492, 6.083, 14.57], [2.048, 0.667, 7.748], [3.734, 3.728, 5.814], [1.598, 9.49, 9.756], [0.396, 8.59, 7.53], [4.088, 7.032, 8.225], [5.14, 9.681, 6.696], [4.251, 5.845, 7.137], [2.517, 9.929, 12.901], [4.996, 10.071, 11.929], [7.84, 4.186, 12.588], [0.106, 7.395, 9.757], [0.979, 5.797, 11.528], [7.866, 5.01, 7.425], [4.957, 4.532, 6.499], [5.914, 10.472, 7.897], [8.296, 0.022, 9.088], [1.022, 4.642, 8.388], [4.654, 8.32, 7.435], [6.648, 1.27, 10.574], [6.442, 9.077, 10.141], [7.579, 8.41, 7.726], [7.849, 2.363, 8.165], [0.097, 2.008, 11.252], [9.134, 9.117, 5.654], [7.545, 3.666, 15.063], [1.551, 3.405, 7.476], [7.115, 4.21, 9.863], [1.189, 8.236, 8.878], [7.553, 9.905, 12.426], [10.211, 6.012, 10.46], [3.959, 7.248, 12.073], [7.139, 3.821, 8.245], [3.581, 4.729, 11.462], [9.204, 5.132, 5.282], [2.002, 4.576, 11.042], [6.347, 9.361, 5.62], [3.873, 10.435, 6.022], [2.239, 4.787, 9.433], [6.493, 10.255, 11.319], [7.524, 7.031, 5.539], [6.086, 5.806, 11.647], [0.741, 1.423, 9.858], [2.306, 0.413, 6.164], [3.229, 0.793, 10.404], [7.704, 5.474, 5.877], [7.001, 9.549, 8.72], [0.225, 5.644, 5.67], [2.143, 3.384, 5.934], [7.676, 8.526, 6.1], [5.615, 3.677, 7.716], [6.231, 4.824, 5.47], [2.024, 1.841, 5.431], [4.74, 6.483, 9.591], [9.084, 2.288, 10.589], [0.423, 7.21, 5.214], [0.58, 5.734, 7.264], [1.295, 9.807, 5.499], [1.266, 4.502, 5.105], [0.193, 8.676, 5.939], [4.529, 6.103, 11.17], [7.458, 5.018, 11.244], [8.039, 1.54, 9.611], [8.709, 6.061, 11.044], [8.384, 4.735, 14.149], [4.925, 3.678, 14.014], [3.514, 0.253, 12.006], [9.174, 6.952, 21.06], [5.928, 1.267, 14.341], [7.425, 9.705, 22.834], [5.678, 8.416, 22.454], [2.372, 0.344, 17.012], [2.179, 4.432, 20.87], [4.072, 5.49, 19.145], [3.929, 2.022, 22.892], [10.007, 3.022, 17.803], [3.912, 8.686, 18.345], [4.726, 6.442, 15.118], [9.181, 3.174, 22.458], [0.426, 0.588, 21.359], [5.683, 4.424, 20.873], [0.43, 2.022, 22.887], [9.947, 4.698, 14.206], [0.206, 0.399, 19.105], [5.048, 3.599, 17.049], [9.176, 8.417, 22.452], [8.852, 1.414, 18.246], [3.922, 9.706, 22.828], [7.426, 7.265, 22.88], [3.894, 0.635, 19.225], [2.403, 3.094, 17.978], [6.37, 5.873, 17.134], [7.39, 0.355, 19.248], [7.426, 5.833, 21.354], [7.822, 7.34, 16.462], [8.305, 0.744, 16.474], [3.912, 1.754, 12.61], [5.571, 9.874, 18.777], [7.56, 3.188, 18.596], [2.222, 4.898, 18.632], [3.924, 7.267, 22.88], [3.927, 4.462, 22.826], [3.724, 1.788, 17.307], [2.045, 9.847, 18.696], [0.422, 9.708, 22.824], [3.925, 5.836, 21.354], [6.546, 10.387, 15.75], [7.502, 5.729, 19.303], [7.431, 2.02, 22.895], [3.927, 0.588, 21.366], [0.428, 4.463, 22.821], [4.218, 7.895, 16.434], [5.68, 9.675, 20.875], [2.177, 6.955, 21.056], [5.681, 3.171, 22.46], [2.18, 1.703, 21.072], [9.299, 5.814, 16.939], [5.676, 6.949, 21.064], [1.077, 8.224, 18.375], [2.174, 9.678, 20.87], [9.179, 4.428, 20.87], [2.18, 3.174, 22.456], [5.68, 1.699, 21.078], [5.801, 4.754, 15.486], [5.498, 0.73, 17.26], [9.177, 1.703, 21.074], [7.428, 0.586, 21.367], [0.395, 5.508, 19.272], [10.476, 7.883, 14.835], [4.771, 9.332, 15.209], [2.176, 8.419, 22.449], [1.679, 5.592, 16.851], [5.957, 4.557, 18.683], [0.426, 5.838, 21.348], [7.431, 4.461, 22.828], [9.171, 9.678, 20.873], [9.148, 4.667, 18.6], [0.468, 7.314, 16.66], [0.427, 7.267, 22.876], [6.345, 8.677, 17.298], [9.729, 8.874, 19.106], [2.923, 10.226, 15.166], [2.378, 8.109, 15.881], [7.175, 2.526, 13.608], [9.218, 8.317, 17.358], [4.558, 2.404, 10.865], [5.996, 7.886, 13.349], [3.451, 1.833, 15.246], [10.437, 1.2, 12.585], [9.511, 9.897, 13.907], [2.011, 7.552, 13.473], [7.563, 8.804, 15.027], [0.75, 3.553, 15.768]]}, "structure_after_r2SCAN": {"cell_angstrom": [10.5, 10.5, 28.0], "elements": "O O Si O Si O O O O O Si Si O O O O O O O Si O O Si O O O O O Si O O O O Si O Si O Si O O Si O O O Si O O O Si O Si Si Si Si Si O O O O O O O O O Si Si Si Si O Si O Si O O O Hf O O O O O O O Hf Hf O O O O O Hf Hf O O O O O O Hf Hf O O Hf O Hf O O Hf Hf O Hf Hf O O Hf O Hf O O Hf O O O O O O Hf O Hf O O Hf O O O Hf O Hf Hf O O Hf Hf O O Li Li O Li O Li Sr O O Sr Sr O Sr", "tags": "11101100100001111100010011001010101110101001101101000000001100000111111121221212111222211121221111211111122112211222122221212222112211121122211211111111111111", "positions_angstrom": [[1.256, 3.361, 11.467], [10.246, 4.731, 9.415], [1.991, 0.5, 9.374], [2.556, 7.418, 8.575], [4.617, 2.423, 13.767], [7.501, 6.289, 14.338], [2.048, 0.667, 7.748], [3.734, 3.728, 5.814], [1.567, 9.498, 9.755], [0.396, 8.59, 7.53], [4.088, 7.032, 8.225], [5.14, 9.681, 6.696], [4.251, 5.845, 7.137], [2.611, 10.121, 12.85], [5.101, 10.217, 11.925], [7.894, 4.261, 12.51], [0.072, 7.407, 9.696], [0.945, 5.876, 11.485], [7.866, 5.01, 7.425], [4.957, 4.532, 6.499], [5.914, 10.472, 7.897], [8.319, 0.02, 9.051], [1.022, 4.642, 8.388], [4.654, 8.32, 7.435], [6.673, 1.346, 10.464], [6.477, 9.128, 10.166], [7.579, 8.41, 7.726], [7.849, 2.363, 8.165], [0.166, 2.109, 11.257], [9.134, 9.117, 5.654], [7.542, 3.921, 14.996], [1.551, 3.405, 7.476], [7.095, 4.221, 9.846], [1.189, 8.236, 8.878], [7.7, 10.109, 12.331], [10.182, 6.043, 10.425], [4.049, 7.526, 11.843], [7.139, 3.821, 8.245], [3.534, 4.975, 11.498], [9.204, 5.132, 5.282], [2.01, 4.699, 11.025], [6.347, 9.361, 5.62], [3.873, 10.435, 6.022], [2.251, 4.833, 9.406], [6.573, 10.379, 11.285], [7.524, 7.031, 5.539], [6.092, 5.888, 11.605], [0.857, 1.458, 9.918], [2.306, 0.413, 6.164], [3.359, 0.727, 10.257], [7.704, 5.474, 5.877], [7.001, 9.549, 8.72], [0.225, 5.644, 5.67], [2.143, 3.384, 5.934], [7.676, 8.526, 6.1], [5.615, 3.677, 7.716], [6.231, 4.824, 5.47], [2.024, 1.841, 5.431], [4.812, 6.468, 9.526], [9.16, 2.285, 10.532], [0.423, 7.21, 5.214], [0.58, 5.734, 7.264], [1.295, 9.807, 5.499], [1.266, 4.502, 5.105], [0.193, 8.676, 5.939], [4.554, 6.24, 11.122], [7.441, 5.078, 11.198], [8.104, 1.543, 9.576], [8.663, 6.14, 10.94], [8.42, 4.924, 14.054], [5.052, 3.954, 13.646], [3.613, 0.382, 11.912], [9.196, 7.411, 20.663], [5.961, 1.518, 14.049], [7.446, 10.164, 22.436], [5.698, 8.875, 22.057], [2.406, 0.69, 16.612], [2.2, 4.891, 20.473], [4.052, 5.903, 18.749], [3.95, 2.481, 22.495], [10.026, 3.37, 17.43], [3.984, 9.087, 18.046], [4.599, 6.664, 14.679], [9.202, 3.632, 22.061], [0.447, 1.047, 20.962], [5.704, 4.883, 20.476], [0.452, 2.481, 22.49], [9.979, 4.86, 14.051], [0.219, 0.796, 18.683], [5.042, 3.962, 16.742], [9.196, 8.876, 22.055], [8.927, 1.739, 17.849], [3.943, 10.165, 22.431], [7.447, 7.724, 22.483], [3.934, 1.066, 18.835], [2.427, 3.366, 17.679], [6.085, 6.4, 16.785], [7.418, 0.812, 18.866], [7.448, 6.292, 20.957], [7.864, 7.65, 16.288], [8.416, 1.001, 16.08], [3.996, 1.954, 12.308], [5.618, 10.301, 18.422], [7.554, 3.61, 18.249], [2.235, 5.182, 18.278], [3.945, 7.726, 22.483], [3.948, 4.921, 22.428], [3.78, 2.13, 16.947], [2.115, 10.192, 18.31], [0.443, 10.166, 22.427], [3.946, 6.294, 20.957], [6.61, 10.627, 15.422], [7.51, 6.18, 18.852], [7.452, 2.479, 22.498], [3.948, 1.047, 20.969], [0.449, 4.922, 22.424], [4.42, 8.043, 16.265], [5.702, 10.134, 20.478], [2.198, 7.414, 20.659], [5.702, 3.629, 22.063], [2.2, 2.161, 20.674], [9.263, 6.13, 16.616], [5.697, 7.408, 20.666], [1.114, 8.585, 18.123], [2.195, 10.137, 20.473], [9.2, 4.886, 20.473], [2.201, 3.633, 22.059], [5.701, 2.158, 20.681], [5.763, 5.068, 15.157], [5.551, 1.078, 16.847], [9.198, 2.162, 20.677], [7.449, 1.044, 20.97], [0.423, 5.915, 18.859], [10.681, 8.07, 14.624], [4.892, 9.483, 14.982], [2.197, 8.878, 22.052], [1.674, 5.773, 16.467], [5.959, 4.969, 18.34], [0.447, 6.296, 20.951], [7.452, 4.92, 22.431], [9.192, 10.137, 20.476], [9.163, 4.99, 18.262], [0.545, 7.542, 16.46], [0.448, 7.726, 22.479], [6.452, 9.044, 17.078], [9.82, 9.297, 18.764], [2.991, 10.323, 14.925], [2.542, 8.285, 15.824], [7.357, 2.687, 13.575], [9.295, 8.648, 17.075], [4.842, 2.253, 10.51], [6.102, 8.05, 13.131], [3.486, 2.254, 14.902], [10.491, 1.433, 12.654], [9.669, 10.077, 13.899], [2.282, 7.608, 13.474], [7.643, 8.991, 14.798], [0.918, 3.619, 15.416]]}, "run_times": ["melt and quench of 2 cells with the learned potential PET-MAD, 64 runs (158 atoms): 2,682 to 5,552 s each on 4 vCPUs (AMD EPYC, Intel Xeon).", "r²SCAN relaxation, 128 runs (158 atoms): 75 to 1,528 s each on 16 vCPUs (AMD EPYC, Intel Xeon).", "HSE06 single point, 4 runs (158 atoms): 374 to 922 s each on 16 vCPUs (AMD EPYC, Intel Xeon)."]}